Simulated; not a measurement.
{"formula": "ZnMnIn2O6", "space_group": "R3", "property": "dielectric response", "method": {"name": "r²SCAN+U (U = 1.7 eV on Mn) finite displacements for the vibrations and the Born charges, by forces and Berry phases, and HSE06 perturbation theory for the electronic permittivity, at 0 K, in its magnetic order", "program": "dft", "known_error": "In our tests of this method on magnetic insulators in which HSE06 gave a value, most of them with a U, the electronic permittivity was typically 5% from the measured one (12 crystals, whose mean errors reached 10%), and the static one typically 7% (15, many measured at room temperature, whose mean errors reached 21%)."}, "notes": ["Perturbation theory here doesn't take r²SCAN with spin, so the electronic permittivity is HSE06's, on the same structure.", "The indices and the reflectance, at normal incidence, hold well below the gap and above the vibrations, and the polarisability is by Clausius and Mossotti's relation. A single permittivity is a mean over directions, and the single index and the reflectance follow from the mean electronic permittivity. The principal indices are listed lowest first, and the birefringence is their spread.", "Tensors have x along a and y in the plane of a and b, and a Born tensor is that of the atom at its site's listed position, with a row for each direction of the field. An element's sites are numbered in the structure's order.", "The listed frequencies are harmonic, at Γ and transverse, with each degenerate set given once. Stability away from Γ wasn't calculated.", "The static permittivity is for a cell that keeps its shape, so it leaves out any part from a piezoelectric strain.", "The remaining notes are on the crystal's structure and ground state.", "In our tests on oxides, the gap in r²SCAN with a U missed measured ones by 0.5 eV on average, and was about as often too wide as too narrow.", "r²SCAN+U can choose the wrong magnetic order, or give one to a crystal that really has none."], "values": {"static_permittivity": 15.7, "electronic_permittivity": 5.11, "ionic_permittivity": 10.6, "refractive_index": 2.26, "principal_refractive_indices": [2.219, 2.283, 2.283], "birefringence": 0.064, "reflectance_below_the_gap": 0.15, "electronic_polarisability_Å3_per_formula_unit": 15.3, "static_permittivity_tensor": [[13.6, 0, 0], [0, 13.6, 0], [0, 0, 20.0]], "electronic_permittivity_tensor": [[5.21, 0, 0], [0, 5.21, 0], [0, 0, 4.92]], "born_charges_e": [{"site": "Zn", "mean": 2.72, "tensor": [[2.68, 0.31, 0], [-0.31, 2.68, 0], [0, 0, 2.79]]}, {"site": "Mn", "mean": 3.94, "tensor": [[4.02, 0.02, 0], [-0.02, 4.02, 0], [0, 0, 3.77]]}, {"site": "In1", "mean": 3.54, "tensor": [[3.3, -0.22, 0], [0.22, 3.3, 0], [0, 0, 4.01]]}, {"site": "In2", "mean": 3.32, "tensor": [[3.74, -0.18, 0], [0.18, 3.74, 0], [0, 0, 2.47]]}, {"site": "O1", "mean": -2.3, "tensor": [[-2.93, -0.06, 0.83], [-0.08, -1.87, -0.12], [1.05, -0.22, -2.12]]}, {"site": "O2", "mean": -2.2, "tensor": [[-1.96, -0.44, 0], [-0.47, -2.41, -0.68], [0.09, -0.6, -2.23]]}], "infrared_active_frequencies_cm-1": [122, 170, 175, 191, 211, 251, 303, 358, 398, 411, 421, 474, 476, 509, 526, 593, 599, 634], "permittivity_that_each_adds": [1.14, 0.11, 0.19, 0.23, 2.68, 1.63, 0.57, 0.07, 0.27, 0.02, 0.08, 2.73, 0.2, 0.59, 0.05, 0.01, 0.04, 0.0], "other_optical_frequencies_cm-1": [], "highest_polar_longitudinal_frequency_cm-1": 670}, "structure": {"cell": {"a": 5.267, "c": 13.866}, "sites": [["Zn", "3a", 0, 0, 0], ["Mn", "3a", 0, 0, 0.4836], ["In", "3a", 0, 0, 0.2723], ["In", "3a", 0, 0, 0.7801], ["O", "9b", 0.0036, 0.6225, 0.2207], ["O", "9b", 0.0599, 0.3712, 0.0605]], "relaxed_in": "r²SCAN+U (U = 1.7 eV on Mn)", "starting_structure": "a calculated one from the Alexandria database"}, "ground_state": {"method": "r²SCAN+U", "program": "dft", "energy_above_hull_meV_per_atom": 50, "magnetic_order": "ferromagnetic"}, "notes_on_the_results": {"notes": ["Of the 10.6 that the ions add to the mean permittivity, 2.73 comes from the vibration at 474 cm⁻¹ (kinetic energy 67% O and 31% Mn), 2.68 from that at 211 cm⁻¹ (45% In, 44% O and 10% Mn) and 1.63 from that at 251 cm⁻¹ (61% O, 20% In and 18% Mn). The lowest vibration that adds 0.1 or more is at 122 cm⁻¹ (45% Zn and 40% In), and adds 1.14. The polar vibrations' mean frequency, weighted by what each adds and taken over inverse squares, is 228 cm⁻¹.", "The lowest optical vibration's kinetic energy is 45% Zn and 40% In, and the highest one's 100% O.", "For comparison, the crystal was relaxed again and calculated wholly in PBEsol, with a U of 3.9 eV on Mn. Its volume there is 0.1% smaller. Its gap on the k-mesh is then 1.66 eV. That gives a mean electronic permittivity of 6.60 and a static one of 17.0, with the lowest vibration at 118 cm⁻¹. That relaxation, and any run in PBEsol with phonons or Berry phases, count in this record's times, but not in its values."]}, "run_times": {"this_property": ["r²SCAN+U finite-difference Γ-point phonons with their ground state (10 atoms, 5×5×5 k-mesh, spin-polarised): 2.4 min on 16 vCPUs (Intel Xeon).", "r²SCAN+U single point with Berry-phase polarisation (10 atoms, 6×6×6 k-mesh, spin-polarised): 32 s on 4 vCPUs (Intel Xeon).", "r²SCAN+U single point with Berry-phase polarisation, 20 runs (10 atoms, 6×6×6 k-mesh, spin-polarised): 12 to 32 s each on 16 vCPUs (Intel Xeon), summing to 6.6 min.", "HSE06 single point (10 atoms, 50 k-points, spin-polarised): 47 s on 16 vCPUs (Intel Xeon).", "HSE06 DFPT permittivity and Born charges with their ground state (10 atoms, 50 k-points, further k-points of its own for the field's response, spin-polarised): 3.9 min on 16 vCPUs (Intel Xeon).", "PBEsol+U single point, 2 runs (10 atoms, spin-polarised): 7 s (98 k-points) and 36 s (7×7×7 k-mesh) on 4 vCPUs (Intel Xeon).", "PBEsol+U relaxation (10 atoms, 98 k-points, spin-polarised, 6 steps): 30 s on 4 vCPUs (Intel Xeon).", "PBEsol+U single point with band energies (10 atoms, 7×7×7 k-mesh, bands at 93 k-points, spin-polarised): 14 s on 16 vCPUs (Intel Xeon).", "PBEsol+U single point with band energies, 2 runs (10 atoms, 7×7×7 k-mesh, spin-polarised): 24 s (bands at 15 k-points) and 46 s (bands at 52 k-points) on 4 vCPUs (Intel Xeon).", "PBEsol+U DFPT Γ-point phonons, permittivity and Born charges with their ground state (10 atoms, 5×5×5 k-mesh, further k-points of its own for the field's response, spin-polarised): 2.1 min on 16 vCPUs (Intel Xeon).", "Together these used 4.5 vCPU-hours."]}}